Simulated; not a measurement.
{"material": "amorphous Hf₄₃Zr₃₉Ta₁₈ oxide", "family": "amorphous high-κ oxides", "design": {"base": "Hf", "second": "Ta", "second_percent": 18, "third": "Zr", "third_percent": 39, "fourth": null, "fourth_percent": 0, "nitrogen": 0}, "nominal_atomic_percent": {"Hf": 13.92, "O": 67.64, "Ta": 5.83, "Zr": 12.62}, "method": "One cell of this glass, which learned potentials quenched from the melt and DFT then relaxed. One cell's values scatter about the glass's. Springs kept the hot anions from pairing. So fast a quench leaves more disorder than a real glass has, and the composition may really crystallise or unmix. VASP then calculated the cells in r²SCAN+rVV10 at one k-point, without spin. A cell counts as relaxed if no force is over 0.15 eV/Å. A learned potential proposes how the ions follow a strain or a field, and directions in which it slides are pinned. That can leave one cell's modulus a fifth too high. The moduli are Voigt's averages, an upper bound. Neighbours are counted within 1.32 times the cation's usual distance to its three nearest anions, and their means are over the cations. The mean bond length averages each kind of bond's median. The formation energy is from the elements' crystals and molecules, whose runs had their own cutoff and k-meshes, with no correction. The electrons' responses are plain r²SCAN's. The spectrum is of independent electrons on a finer mesh, with the empty bands raised by HSE06's shift. Tauc's line is fitted where α is 30,000 to 200,000 per cm, and no gap is given where it ends well below the cells' lowest transitions. The index is at 633 nm, from ε∞ in a finite field, with that spectrum's dispersion.", "check_against_measurements": {"summary": "Against measurements on dense films and bulk glasses of oxides and oxynitrides, this method's mean error, and its root-mean-square error in a change, were: density 1% low and 5% (45 cases); Young's modulus 18% low and 21% (29 cases); index 1% high and 3% (34 cases); dielectric constant κ 3% low and 37% (76 cases); Tauc gap 13% low and 23% (31 cases, and 1 with no value). Over amorphous materials of all sorts, they were 1% high and 2% for 50 bond lengths, and 1% high and 13% for 53 coordination numbers. No formation energy or thermal conductivity was compared.", "properties": {"density": {"bar": "met", "least_change_taken_as_resolved": "12%"}, "Young's modulus": {"bar": "missed, with an error in a change of 21% (23% among films), against a bar of 11% and 64% for predicting no change", "least_change_taken_as_resolved": "26%"}, "refractive index": {"bar": "missed, with an error in a change of 4.1% among films, against a bar of 3.5% and 19% for predicting no change", "least_change_taken_as_resolved": "7%"}, "dielectric constant κ": {"bar": "missed, with an error in a change of 37% (45% among films), against a bar of 15% and 90% for predicting no change", "least_change_taken_as_resolved": "57%"}, "Tauc gap": {"bar": "missed, with an error in a change of 23%, against a bar of 9% and 39% for predicting no change", "least_change_taken_as_resolved": "26%"}, "mean bond length": {"bar": "missed, with an error in a change of 2.7% among films, against a bar of 2% and 22% for predicting no change", "least_change_taken_as_resolved": "4%"}, "mean coordination number": {"bar": "missed, with an error in a change of 13% (15% among films), against a bar of 10% and 69% for predicting no change", "least_change_taken_as_resolved": "17%"}}}, "known_limit": "In the comparison with measurements, five of nine films with much La or Zr had a calculated κ of 1.6 to 1.8 times the measured one, though two of LaLuO₃ had a third too little. So a rise in κ that comes from adding either may not be real.", "atoms_in_the_cell": {"Hf": 14, "O": 69, "Ta": 6, "Zr": 13}, "density_g_per_cm3": 7.681, "youngs_modulus_gpa": 119.06, "mean_coordination": 6.394, "mean_bond_length_angstrom": 2.094, "formation_energy_ev_per_atom": -3.552, "bulk_modulus_gpa": 130.503, "shear_modulus_gpa": 44.164, "failures": [], "structure_from_the_learned_potential": {"cubic_cell_side_angstrom": 10.844, "positions_angstrom": {"Hf": [[1.349, 5.282, 9.443], [6.405, 9.906, 9.082], [8.799, 1.171, 10.157], [9.947, 5.821, 6.826], [3.042, 0.485, 3.552], [7.571, 2.343, 1.973], [2.441, 5.847, 1.725], [7.267, 7.129, 0.44], [8.379, 4.326, 9.19], [4.264, 9.107, 6.607], [8.914, 2.065, 6.377], [7.002, 5.508, 3.271], [4.11, 3.469, 3.29], [3.755, 8.207, 10.265]], "O": [[8.511, 6.617, 2.06], [2.587, 4.249, 8.075], [8.298, 0.145, 5.633], [2.681, 1.087, 10.487], [0.932, 7.332, 2.355], [8.417, 10.55, 8.761], [0.961, 4.876, 5.33], [1.599, 3.347, 10.152], [8.782, 0.684, 1.672], [0.266, 9.813, 8.655], [10.321, 4.757, 8.596], [5.303, 6.648, 10.204], [4.439, 2.79, 10.137], [4.659, 1.707, 4.477], [3.172, 10.629, 5.543], [10.585, 3.008, 2.038], [4.868, 8.344, 8.473], [2.662, 9.794, 7.803], [5.702, 7.519, 6.331], [2.285, 9.471, 0.228], [1.406, 0.593, 2.227], [5.709, 2.755, 1.519], [3.46, 3.899, 5.19], [7.276, 8.073, 9.396], [7.982, 8.608, 6.528], [10.693, 9.794, 0.419], [10.829, 1.341, 10.51], [10.437, 0.876, 6.868], [8.774, 5.795, 10.509], [1.53, 1.591, 4.91], [7.808, 9.295, 3.756], [4.814, 5.258, 7.073], [1.141, 6.106, 7.449], [4.208, 2.234, 7.466], [5.856, 4.165, 4.253], [3.378, 2.023, 2.025], [2.002, 3.928, 2.723], [3.607, 7.549, 1.388], [3.108, 5.325, 10.711], [10.582, 7.263, 5.383], [1.704, 1.288, 8.168], [6.854, 2.284, 6.247], [6.189, 8.585, 1.227], [8.5, 3.121, 0.178], [4.693, 10.744, 2.258], [6.562, 5.397, 1.218], [10.431, 5.175, 3.3], [8.023, 5.682, 7.615], [6.377, 4.622, 9.257], [4.726, 10.097, 10.25], [4.274, 5.0, 2.068], [10.088, 7.752, 7.756], [8.261, 3.955, 2.811], [6.772, 0.757, 10.534], [2.764, 9.372, 3.208], [5.372, 9.483, 4.741], [9.627, 3.836, 5.828], [7.118, 1.126, 3.531], [5.842, 7.177, 3.566], [2.125, 7.354, 9.395], [7.965, 6.367, 4.851], [5.793, 10.489, 7.226], [8.66, 2.393, 8.485], [2.911, 7.576, 6.371], [0.623, 5.423, 0.596], [0.594, 9.585, 6.125], [2.604, 6.312, 4.037], [9.667, 1.719, 4.29], [10.427, 9.805, 3.409]], "Ta": [[2.969, 2.534, 8.884], [0.701, 6.464, 4.069], [1.086, 10.644, 10.086], [1.532, 0.353, 6.48], [8.91, 0.017, 3.524], [7.055, 8.011, 5.023]], "Zr": [[9.589, 4.953, 1.367], [4.705, 1.012, 0.535], [6.145, 6.559, 8.187], [9.497, 9.709, 7.186], [4.787, 8.691, 2.647], [1.289, 8.163, 7.63], [1.435, 2.405, 1.151], [0.16, 3.263, 4.108], [5.189, 3.481, 6.22], [1.001, 9.375, 2.025], [6.187, 0.534, 5.251], [5.049, 4.642, 0.081], [2.787, 5.527, 6.228]]}}, "structure_relaxed_by_dft": {"cubic_cell_side_angstrom": 10.829, "positions_angstrom": {"Hf": [[1.347, 5.287, 9.427], [6.405, 9.898, 9.064], [8.8, 1.164, 10.143], [9.93, 5.797, 6.804], [3.029, 0.477, 3.557], [7.57, 2.339, 1.965], [2.439, 5.84, 1.719], [7.262, 7.125, 0.435], [8.369, 4.315, 9.179], [4.254, 9.098, 6.6], [8.902, 2.063, 6.373], [6.988, 5.494, 3.27], [4.098, 3.463, 3.282], [3.769, 8.2, 10.247]], "O": [[8.491, 6.619, 2.065], [2.586, 4.254, 8.073], [8.299, 0.143, 5.631], [2.699, 1.089, 10.473], [0.926, 7.323, 2.337], [8.403, 10.543, 8.741], [0.954, 4.888, 5.321], [1.602, 3.347, 10.142], [8.781, 0.667, 1.662], [0.247, 9.785, 8.631], [10.304, 4.756, 8.585], [5.305, 6.638, 10.192], [4.456, 2.782, 10.113], [4.649, 1.696, 4.469], [3.153, 10.594, 5.535], [10.561, 3.007, 2.035], [4.875, 8.338, 8.461], [2.65, 9.786, 7.821], [5.667, 7.496, 6.312], [2.288, 9.458, 0.199], [1.393, 0.591, 2.233], [5.703, 2.755, 1.525], [3.449, 3.895, 5.18], [7.274, 8.071, 9.387], [7.925, 8.602, 6.551], [10.685, 9.795, 0.391], [10.829, 1.34, 10.495], [10.43, 0.876, 6.861], [8.752, 5.787, 10.496], [1.537, 1.595, 4.914], [7.781, 9.292, 3.764], [4.801, 5.246, 7.062], [1.133, 6.093, 7.433], [4.164, 2.222, 7.431], [5.848, 4.149, 4.253], [3.37, 2.016, 2.019], [1.993, 3.918, 2.727], [3.596, 7.536, 1.375], [3.111, 5.308, 10.699], [10.564, 7.27, 5.394], [1.679, 1.267, 8.209], [6.845, 2.268, 6.237], [6.164, 8.573, 1.221], [8.496, 3.112, 0.169], [4.68, 10.726, 2.266], [6.559, 5.387, 1.225], [10.423, 5.183, 3.291], [8.009, 5.664, 7.597], [6.368, 4.618, 9.238], [4.732, 10.085, 10.239], [4.273, 5.0, 2.071], [10.058, 7.732, 7.751], [8.252, 3.953, 2.806], [6.775, 0.764, 10.527], [2.749, 9.352, 3.193], [5.353, 9.464, 4.74], [9.613, 3.833, 5.814], [7.121, 1.142, 3.527], [5.83, 7.162, 3.567], [2.143, 7.332, 9.371], [7.962, 6.35, 4.85], [5.768, 10.488, 7.215], [8.664, 2.391, 8.464], [2.905, 7.576, 6.358], [0.622, 5.426, 0.587], [0.596, 9.57, 6.113], [2.612, 6.305, 4.028], [9.666, 1.712, 4.283], [10.414, 9.771, 3.405]], "Ta": [[2.972, 2.533, 8.885], [0.702, 6.477, 4.07], [1.118, 10.644, 10.023], [1.525, 0.359, 6.493], [8.909, 0.021, 3.52], [7.038, 7.992, 5.022]], "Zr": [[9.579, 4.959, 1.368], [4.716, 1.01, 0.543], [6.146, 6.549, 8.167], [9.479, 9.682, 7.172], [4.767, 8.675, 2.652], [1.274, 8.145, 7.608], [1.424, 2.394, 1.151], [0.168, 3.272, 4.102], [5.184, 3.467, 6.2], [0.986, 9.365, 1.992], [6.184, 0.523, 5.239], [5.048, 4.635, 0.088], [2.794, 5.526, 6.228]]}}, "run_times": ["melt and quench on the learned potential PET-MAD-S 1.6 (with VASP's single points, to correct its pressure), 6 runs (99 to 102 atoms): 4,532 to 11,235 s each on 4 vCPUs (AMD EPYC, Intel Xeon).", "r²SCAN+rVV10 relaxation in VASP, 6 runs (99 to 102 atoms): 273 to 504 s each on 16 vCPUs (AMD EPYC, Intel Xeon).", "r²SCAN response to a field in VASP, 4 runs (99 to 102 atoms): 836 to 2,728 s each on 16 vCPUs (AMD EPYC, Intel Xeon).", "r²SCAN+rVV10 force constants in VASP, 4 runs (99 to 102 atoms): 440 to 949 s each on 16 vCPUs (AMD EPYC, Intel Xeon).", "r²SCAN+rVV10 elastic constants in VASP, 6 runs (99 to 102 atoms): 639 to 2,697 s each on 16 vCPUs (AMD EPYC).", "HSE06 levels in VASP, 4 runs (99 to 102 atoms): 194 to 345 s each on 16 vCPUs (AMD EPYC, Intel Xeon).", "r²SCAN optical spectrum in VASP, 4 runs (99 to 102 atoms): 977 to 1,874 s each on 16 vCPUs (AMD EPYC)."]}